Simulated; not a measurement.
{"formula": "SrRh2", "space_group": "P6_3/mmc", "property": "electric field gradients and quadrupole couplings", "method": {"name": "r²SCAN", "program": "dft", "known_error": "In our tests on 74 crystals, 83 quadrupole couplings of various elements lay typically 10% from the measured ones, and within 25% four times in five, though small ones can be far off."}, "notes": ["The gradients are for atoms at rest. Vzz is the tensor's principal value of largest size. A coupling is the size of eQVzz/h, for the isotope's tabulated quadrupole moment Q (Stone, IAEA, INDC(NDS)-0833, 2021). A site's number counts its element's sites in the structure's order."], "caution": "Some of these results are doubtful; see the notes after them.", "structure": {"cell": {"a": 5.416, "c": 8.947}, "sites": [["Sr", "4f", "1/3", "2/3", 0.0679], ["Rh", "2a", 0, 0, 0], ["Rh", "6h", 0.8324, 0.6648, 0.25]], "relaxed_in": "r²SCAN", "starting_structure": "a calculated one from the Alexandria database"}, "values": {"sites": {"Sr": {"Vzz_1e21_V_per_m2": 0.71, "asymmetry": 0.0, "Vzz_axis": "along c (towards a neighbouring Sr)", "isotope": "87Sr", "quadrupole_coupling_size_MHz": 5.26, "highest_NQR_line_MHz": 0.876}, "Rh1": {"Vzz_1e21_V_per_m2": -2.31, "asymmetry": 0.0}, "Rh2": {"Vzz_1e21_V_per_m2": 3.69, "asymmetry": 0.1}}}, "ground_state": {"method": "r²SCAN", "program": "dft", "energy_above_hull_meV_per_atom": 12, "magnetic_order": "none"}, "notes_on_the_results": {"notes": ["At Rh1 and Rh2, a coarser mesh of k-points may change the gradient by up to a quarter, or by 0.04 × 10²¹ V/m² where it is small.", "The remaining notes are on the crystal's structure and ground state.", "The crystal lies 12 meV per atom above another structure of this formula, a measured one (COD 1523824) in space group Fd-3m."]}, "run_times": {"this_property": ["r²SCAN single point with electric field gradients (12 atoms, 1,008 k-points): 17 s on 16 vCPUs (AMD EPYC).", "r²SCAN single point with electric field gradients (12 atoms, 486 k-points): 21 s on 4 vCPUs (AMD EPYC).", "Together these used 5.9 vCPU-minutes."]}}